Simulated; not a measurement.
{"formula": "NiCo2O4", "space_group": "Imma", "property": "refractive index and optical absorption", "method": {"name": "r²SCAN+U by independent particles, moved to HSE06's gap, without excitons, local fields, phonons or spin–orbit coupling", "program": "dft", "known_error": "In our test on pyrite, in which so large a shift was set by d levels, this method put the edge of absorption over 1 eV too high."}, "notes": ["In a magnet one shift for all transitions is crude, and those within an ion's own shell, which colour many such crystals, are missing.", "The onsets share the error of HSE06's gap. In our tests on 44 magnetic insulators of 3d metals, HSE06 missed the measured gap, mostly an edge of absorption, by 0.7 eV on average, and was usually too wide.", "The remaining notes are on the crystal's structure and ground state.", "In our tests on oxides of divalent Mn or Ni, the gap in r²SCAN with a U was mostly too narrow, by up to 1.8 eV.", "r²SCAN+U can choose the wrong magnetic order, or give one to a crystal that really has none."], "caution": "Some of these results are doubtful; see the notes after them.", "structure": {"cell": {"a": 5.682, "b": 5.911, "c": 7.805}, "sites": [["Ni", "4e", 0, 0.25, 0.6383], ["Co", "4a", 0, 0, 0], ["Co", "4c", 0.25, 0.25, 0.25], ["O", "8h", 0, 0.0377, 0.2427], ["O", "8i", 0.2207, 0.25, 0.0058]], "relaxed_in": "r²SCAN+U (U = 2.4 eV on Ni and 2.3 eV on Co)", "starting_structure": "a calculated one from the Materials Project"}, "values": {"refractive_index_at_long_wavelengths": 2.39, "electronic_permittivity": 5.73, "refractive_index_at_589_nm": 2.53, "refractive_index_at_589_nm_by_polarisation": {"along a": 2.5, "along b": 2.58, "along c": 2.5}, "birefringence_at_long_wavelengths": 0.057, "birefringence_at_589_nm": 0.079, "abbe_number": 14, "onset_of_direct_absorption_at_1_per_μm_eV": 3.43, "onset_above_band_gap_eV": 0.11, "onset_of_direct_absorption_at_10_per_μm_eV": 3.59, "direct_absorption_at_589_nm_per_μm": 0, "efficiency_of_an_ideal_solar_cell_0.5_μm_thick_by_direct_absorption_percent": 1.6}, "ground_state": {"method": "r²SCAN+U", "program": "dft", "energy_above_hull_meV_per_atom": 20, "magnetic_order": "antiferromagnetic"}, "notes_on_the_results": {"notes": ["The shift to HSE06's gap, of 1.06 eV, is probably set by d or f levels. It would then be false for the other transitions, and this spectrum far from the real one.", "Every transition is moved up by 1.06 eV, which makes the least direct gap 3.37 eV, as in HSE06. The band gap in HSE06 is 3.32 eV, and without phonons nothing is absorbed between the two.", "The transition across r²SCAN+U's least direct gap is forbidden or nearly so: its Kane energy 2|p|²/m is under 0.01 eV. The first transition at that point whose mean Kane energy is 1 eV or more lies 2.97 eV higher.", "Some polarisation reaches 1 per μm at 3.41 eV, and at 3.54 eV all of them do, a spread of 0.13 eV. By axis, it is first reached at 3.45 eV along a, 3.41 eV along b and 3.54 eV along c.", "Up to 10 eV, the mean ε₂, smoothed by 0.1 eV, has peaks of 8.6 at 4.8 eV and 7.1 at 6.7 eV.", "If this gap lies between the filled and the empty d levels of Co, HSE06 may overstate it, since in pyrite it sets such levels over 1 eV farther apart than GW does (Zhang and Jiang, 2021, Front. Chem. 9, 747972). The onsets would then be too high, and the index too low.", "The remaining notes are on the crystal's structure and ground state.", "The crystal's relaxation began in space group P-1 with 14 atoms in the primitive cell, and ended within 0.03 Å of the higher symmetry of space group Imma."]}, "run_times": {"this_property": ["HSE06 single point with band energies (28 atoms, 30 k-points, bands at 7 k-points, spin-polarised): 2.2 min on 16 vCPUs (AMD EPYC).", "r²SCAN+U single point with independent-particle optics (28 atoms, 192 k-points, 278 bands, k·p interpolation between the k-points, spin-polarised): 3.2 min on 16 vCPUs (AMD EPYC).", "r²SCAN+U single point with independent-particle optics (28 atoms, 192 k-points, 1 k-point for the optics, 97 empty bands, spin-polarised): 3.9 min on 16 vCPUs (AMD EPYC).", "Together these used 2.5 vCPU-hours."]}}